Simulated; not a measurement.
{"subject": "Diffusion of Sn along the Σ9 (114)[1-10] symmetric tilt boundary of Mo (bcc)", "series": ["Solutes and the host's own atoms diffusing along the Σ9 (114)[1-10] symmetric tilt boundary of Mo (bcc), in which the moving element changes", "Diffusion of Sn along grain boundaries of Mo (bcc), in which the boundary changes", "Diffusion of Sn along the Σ9 (114)[1-10] symmetric tilt boundary of metals, in which the host changes"], "method": "Plane-wave PAW r²SCAN, at a cutoff of 450 eV, with no spin–orbit coupling, zero-point energy, tunnelling or entropy. The periodic cell has 144 sites and one defect, 8.9 Å from its images. Its size is fixed, as are the atoms at its second boundary, 13.6 Å away. The perfect crystal's cell has 128 sites, and meshes that are about as dense. A learned potential proposed the defect's forms and the hops between them, some of several atoms at once, within about 4.5 Å of the boundary. An optimiser of ours then relaxed on r²SCAN's forces the forms that might be lowest, and the forms and saddles of the lowest routes, aiming at 0.03 eV/Å, on 5 k-points and with a Gaussian smearing of 0.25 eV. Those runs had no spin. It passed by those of the host's hops that the potential, corrected by the case's DFT results, put about 0.3 eV or more under their route's top. For some lesser hop it found only a path that stays under the route's top, and no saddle. Hops in which atoms pass from site to site in a ring round the cell were left out. Each relaxed hop was traced from end to end, in steps that move no atom by more than about 1 Å, so a short one may have no points but its ends and its top. No frequencies were calculated. Each energy is a single point on 24 k-points, with a search for lower electronic states, extrapolated from a smearing of 0.15 eV. There the program solves a few k-points and interpolates to the rest, and the search's trials take a coarser mesh. The other methods are such single points on r²SCAN's deciding structures, on 24 k-points, scaled to their own volume of Mo: PBEsol (300 eV, lengths × 0.9932) and RPBE (300 eV, lengths × 1.008). Lengths, charges and moments are r²SCAN's. A route is a chain of hops that carries Sn on without end, at least partly along the named direction, and its migration barrier is its highest point over that defect's lowest form. A guest and its vacancy or extra atom travel together, within about half the cell's width, so routes on which they part are left out. Each activation energy counts from the lowest state in its own cell, so where the boundary binds the mover it can have a higher one than the crystal and still carry more. An activation energy adds the cost of forming that defect from the lowest state of Sn in the same cell, with the host's atoms taken from or given to the perfect crystal.", "known_errors": "In random cases without a gap, a second search, twice as hard and on another potential, changed the easiest direction's value by 0.03 eV on average (2% of the mean value), and by over 0.1 eV in 4 of 32, and the other direction's by 0.02 eV on average (1% of the mean value), and by over 0.1 eV in 3 of 32. In tests, mostly of metals' grain boundaries, a new search in a cell of about twice the area changed the easiest direction's value by 0.15 eV on average (8% of the mean value), and by over 0.1 eV in 7 of 12, and the other direction's by 0.13 eV on average (6% of the mean value), and by over 0.1 eV in 3 of 11. One ordered boundary or interface at 0 K isn't a real one, which is more disordered and has many routes.", "lab_check": "This sort missed its lab check, of activation energies in metals. Differences between guests in one metal were off by 0.41 eV, or 148% of their measured size. Differences between metals' self-diffusion were off by 0.50 eV, or 54% of their measured size. Most guests' measurements are of the triple product, which includes segregation, and were compared with the route's top over the guest in the perfect crystal. The median of three of our higher-energy boundaries stood for a polycrystal. Each was taken in its easiest direction, though a real polycrystal needs the harder ones too.", "clean_boundary": {"method": "r²SCAN", "crystal": "bcc", "sigma": 9, "disorientation_deg": 38.94, "energy_J_m2": 2.092, "excess_volume_A": 0.28, "work_of_separation_J_m2": 4.62, "roomiest_hole_radius_A": 2.16, "roomiest_hole_radius_in_the_bulk_A": 1.76, "repeat_in_coincidence_cells": 1, "found_by": "A search of 4,079 trials on interatomic potentials, ranked by the learned PET-MAD, varied the grains' slide, the boundary's number of atoms and its repeat, at the crystal's composition. r²SCAN relaxed the lowest candidates, and this is the lowest of those that ended soundly, or the simplest that ties with it."}, "doubts": ["Some of these results are doubtful; see the notes after them."], "in_the_perfect_crystal": [{"defect": "Sn on a site", "searched": {"PET-MAD": {"starts": 5, "forms": 1}, "r²SCAN": {"forms": 1}}, "forms": [{"form": "A", "Sn": {"neighbours_A": {"Mo": [2.8, 2.8, 2.8, 2.8, 2.8, 2.8, 2.8, 2.8, 3.14, 3.14, 3.14, 3.14, 3.14, 3.14]}, "next_atom_beyond_those_A": 4.47, "Voronoi_volume_A3": 16.5, "from_the_nearest_Mo_site_A": 0.0, "Bader_charge_e": -0.22}, "over_the_lowest_form_eV": {"r²SCAN": 0.0}}], "lowest_form_over_the_lowest_state_of_Sn_here_eV": {"r²SCAN": 0.0, "PBEsol": 0.0, "RPBE": 0.0}}, {"defect": "Sn in place of Mo, with one Mo vacancy", "searched": {"PET-MAD": {"starts": 25, "forms": 6, "paths": 15}, "r²SCAN": {"forms": 2, "paths": 2}}, "forms": [{"form": "A", "Sn": {"neighbours_A": {"Mo": [2.75, 2.75, 2.75, 2.87, 2.87, 2.87, 3.0, 3.0, 3.0, 3.01, 3.29, 3.29, 3.3]}, "next_atom_beyond_those_A": 4.22, "Voronoi_volume_A3": 18.6, "from_the_nearest_Mo_site_A": 0.28, "Bader_charge_e": -0.2}, "emptiest_Mo_site_before_it_was_emptied": {"neighbours_A": {"Mo": [2.73, 2.73, 2.73, 2.73, 2.73, 2.73, 2.73, 2.73, 3.15, 3.15, 3.15, 3.15, 3.15, 3.15]}, "next_atom_beyond_those_A": 4.46, "Voronoi_volume_A3": 15.6}, "nearest_atom_to_that_site_now_A": 2.45, "Sn_to_that_A": 2.45, "over_the_lowest_form_eV": {"r²SCAN": 0.0}}, {"form": "B", "Sn": {"neighbours_A": {"Mo": [2.8, 2.8, 2.8, 2.8, 2.8, 2.8, 2.81, 2.81, 3.12, 3.12, 3.12, 3.13, 3.15, 3.15]}, "next_atom_beyond_those_A": 4.45, "Voronoi_volume_A3": 16.5, "from_the_nearest_Mo_site_A": 0.02, "Bader_charge_e": -0.22}, "emptiest_Mo_site_before_it_was_emptied": {"neighbours_A": {"Mo": [2.73, 2.73, 2.73, 2.73, 2.73, 2.73, 2.73, 2.73, 3.15, 3.15, 3.15, 3.15, 3.15, 3.15]}, "next_atom_beyond_those_A": 4.46, "Voronoi_volume_A3": 15.6}, "nearest_atom_to_that_site_now_A": 2.68, "Sn_to_that_A": 4.43, "over_the_lowest_form_eV": {"r²SCAN": 0.63}}], "lowest_form_over_the_lowest_state_of_Sn_here_eV": {"r²SCAN": 2.4, "PBEsol": 2.34, "RPBE": 2.13}, "main_hops": [{"hop": 1, "between_forms": ["A", "A"], "atoms_that_move_A": [["Sn", 2.18]], "Sn_at_the_top": {"neighbours_A": {"Mo": [2.72, 2.72, 2.72, 2.72, 2.72, 2.72]}, "next_atom_beyond_those_A": 3.41, "Voronoi_volume_A3": 20.2, "Bader_charge_e": -0.08}, "top_over_its_two_ends_eV": {"r²SCAN": [0.61, 0.61]}, "top_over_the_lowest_form_eV": {"r²SCAN": 0.61}}, {"hop": 2, "between_forms": ["A", "B"], "atoms_that_move_A": [["Mo", 2.67]], "Mo_at_the_top": {"neighbours_A": {"Mo": [2.63, 2.67, 2.67, 2.7, 2.7, 2.78, 3.18, 3.18], "Sn": [3.08]}, "next_atom_beyond_those_A": 3.58, "Voronoi_volume_A3": 19.2, "Bader_charge_e": 0.11}, "top_over_its_two_ends_eV": {"r²SCAN": [1.75, 1.12]}, "top_over_the_lowest_form_eV": {"r²SCAN": 1.75}}], "lowest_route_in_any_direction": {"hops_in_a_repeat": 7, "repeat_A": 2.74, "highest_hop": 2, "migration_barrier_eV": {"r²SCAN": 1.75, "PBEsol": 1.65, "RPBE": 1.58}}}, {"defect": "Sn as an interstitial, or on a site beside an interstitial Mo atom", "not_calculated": "The learned potential put this defect's forms, and any routes that it found, over 1 eV above another's."}], "at_the_boundary": [{"defect": "Sn on a site", "searched": {"PET-MAD": {"starts": 28, "forms": 12}, "r²SCAN": {"forms": 1}}, "forms": [{"form": "A", "Sn": {"height_A": 0.08, "neighbours_A": {"Mo": [2.8, 2.99, 3.04, 3.07, 3.07, 3.1, 3.1, 3.1, 3.11, 3.13, 3.19, 3.31, 3.32, 3.36, 3.36, 3.63, 3.65]}, "next_atom_beyond_those_A": 4.46, "Voronoi_volume_A3": 20.3, "from_the_nearest_Mo_site_A": 0.22, "Bader_charge_e": -0.05}, "over_the_lowest_form_eV": {"r²SCAN": 0.0}}], "lowest_form_over_the_lowest_state_of_Sn_here_eV": {"r²SCAN": 0.0, "PBEsol": 0.0, "RPBE": 0.0}}, {"defect": "Sn in place of Mo, with one Mo vacancy", "searched": {"PET-MAD": {"starts": 284, "forms": 275, "paths": 572}, "r²SCAN": {"forms": 30, "paths": 16, "further_tops_looked_at": 16}}, "forms": [{"form": "A", "Sn": {"height_A": 0.11, "neighbours_A": {"Mo": [2.99, 3.03, 3.09, 3.09, 3.14, 3.14, 3.15, 3.15, 3.17, 3.17, 3.18, 3.21, 3.21, 3.28, 3.7, 3.74]}, "next_atom_beyond_those_A": 4.23, "Voronoi_volume_A3": 21.5, "from_the_nearest_Mo_site_A": 0.32, "Bader_charge_e": -0.08}, "emptiest_Mo_site_before_it_was_emptied": {"height_A": 0.08, "neighbours_A": {"Mo": [2.55, 2.6, 2.64, 2.67, 2.67, 2.67, 2.67, 2.96, 2.97, 3.07, 3.07]}, "next_atom_beyond_those_A": 4.21, "Voronoi_volume_A3": 15.1}, "nearest_atom_to_that_site_now_A": 2.23, "Sn_to_that_A": 2.37, "over_the_lowest_form_eV": {"r²SCAN": 0.0}}, {"form": "B", "Sn": {"height_A": 1.18, "neighbours_A": {"Mo": [2.83, 2.85, 2.91, 2.93, 2.94, 2.96, 2.96, 3.06, 3.12, 3.14, 3.42, 3.48]}, "next_atom_beyond_those_A": 3.61, "Voronoi_volume_A3": 20.3, "from_the_nearest_Mo_site_A": 1.37, "Bader_charge_e": -0.17}, "emptiest_Mo_site_before_it_was_emptied": {"height_A": 1.26, "neighbours_A": {"Mo": [2.64, 2.64, 2.67, 2.67, 2.67, 2.67, 2.73, 3.07, 3.14, 3.19, 3.19, 3.38, 3.38]}, "next_atom_beyond_those_A": 4.15, "Voronoi_volume_A3": 16.3}, "nearest_atom_to_that_site_now_A": 1.42, "Sn_to_that_A": 1.42, "host_atoms_well_off_their_sites": 2, "over_the_lowest_form_eV": {"r²SCAN": 0.82}}, {"form": "C", "Sn": {"height_A": 1.88, "neighbours_A": {"Mo": [2.75, 2.75, 2.8, 2.8, 2.9, 2.91, 2.94, 2.95, 3.23, 3.3, 3.35]}, "next_atom_beyond_those_A": 3.7, "Voronoi_volume_A3": 19.8, "from_the_nearest_Mo_site_A": 1.08, "Bader_charge_e": -0.31}, "emptiest_Mo_site_before_it_was_emptied": {"height_A": 3.36, "neighbours_A": {"Mo": [2.64, 2.7, 2.7, 2.7, 2.74, 2.74, 2.75, 2.78, 3.14, 3.14, 3.15, 3.16, 3.16]}, "next_atom_beyond_those_A": 3.83, "Voronoi_volume_A3": 15.8}, "nearest_atom_to_that_site_now_A": 1.64, "Sn_to_that_A": 1.64, "over_the_lowest_form_eV": {"r²SCAN": 1.29}}, {"form": "D", "Sn": {"height_A": 1.26, "neighbours_A": {"Mo": [2.7, 2.71, 2.71, 2.72, 2.74, 2.76, 2.77, 3.05, 3.11, 3.12]}, "next_atom_beyond_those_A": 3.48, "Voronoi_volume_A3": 17.4, "from_the_nearest_Mo_site_A": 0.08, "Bader_charge_e": -0.37}, "emptiest_Mo_site_before_it_was_emptied": {"height_A": 1.26, "neighbours_A": {"Mo": [2.64, 2.64, 2.67, 2.67, 2.67, 2.67, 2.73, 3.07, 3.14, 3.19, 3.19, 3.38, 3.38]}, "next_atom_beyond_those_A": 4.15, "Voronoi_volume_A3": 16.3}, "nearest_atom_to_that_site_now_A": 1.45, "Sn_to_that_A": 5.18, "host_atoms_well_off_their_sites": 1, "over_the_lowest_form_eV": {"r²SCAN": 1.44}}, {"form": "E", "Sn": {"height_A": 3.22, "neighbours_A": {"Mo": [2.75, 2.78, 2.79, 2.8, 2.84, 2.87, 2.91, 2.96, 3.06, 3.07, 3.19, 3.23, 3.23]}, "next_atom_beyond_those_A": 3.71, "Voronoi_volume_A3": 17.4, "from_the_nearest_Mo_site_A": 0.16, "Bader_charge_e": -0.26}, "emptiest_Mo_site_before_it_was_emptied": {"height_A": 0.08, "neighbours_A": {"Mo": [2.55, 2.6, 2.64, 2.67, 2.67, 2.67, 2.67, 2.96, 2.97, 3.07, 3.07]}, "next_atom_beyond_those_A": 4.21, "Voronoi_volume_A3": 15.1}, "nearest_atom_to_that_site_now_A": 2.03, "Sn_to_that_A": 4.05, "over_the_lowest_form_eV": {"r²SCAN": 1.58}}], "lowest_form_over_the_lowest_state_of_Sn_here_eV": {"r²SCAN": 1.19, "PBEsol": 1.18, "RPBE": 1.11}, "main_hops": [{"hop": 1, "between_forms": ["one that isn't listed", "one that isn't listed"], "atoms_that_move_A": [["Mo", 2.82], ["Sn", 2.58], ["Mo", 1.37], ["Mo", 1.09]], "Sn_at_the_top": {"height_A": 1.92, "neighbours_A": {"Mo": [2.68, 2.74, 2.75, 2.85, 2.88, 2.89, 2.99, 3.11, 3.14, 3.26, 3.27, 3.32]}, "next_atom_beyond_those_A": 3.98, "Voronoi_volume_A3": 19.0, "Bader_charge_e": -0.33}, "top_over_the_lowest_form_eV": {"r²SCAN": 2.18}}, {"hop": 2, "between_forms": ["C", "E"], "atoms_that_move_A": [["Mo", 2.49], ["Sn", 1.51]], "Sn_at_the_top": {"height_A": 3.07, "neighbours_A": {"Mo": [2.78, 2.79, 2.83, 2.87, 2.89, 2.94, 3.0, 3.05, 3.06, 3.1, 3.17, 3.31, 3.36, 3.53]}, "next_atom_beyond_those_A": 3.92, "Voronoi_volume_A3": 18.4, "Bader_charge_e": -0.21}, "top_over_its_two_ends_eV": {"r²SCAN": [1.0, 0.71]}, "top_over_the_lowest_form_eV": {"r²SCAN": 2.29}}, {"hop": 3, "between_forms": ["one that isn't listed", "one that isn't listed"], "atoms_that_move_A": [["Mo", 2.39]], "Mo_at_the_top": {"height_A": 0.63, "neighbours_A": {"Mo": [2.4, 2.47, 2.63, 2.64, 2.84, 2.94]}, "next_atom_beyond_those_A": 3.17, "Voronoi_volume_A3": 17.9, "Bader_charge_e": -0.06}, "top_over_the_lowest_form_eV": {"r²SCAN": 2.53}}, {"hop": 4, "between_forms": ["one that isn't listed", "one that isn't listed"], "atoms_that_move_A": [["Mo", 2.37]], "Mo_at_the_top": {"height_A": 0.61, "neighbours_A": {"Mo": [2.41, 2.51, 2.56, 2.64, 2.88, 3.07]}, "next_atom_beyond_those_A": 3.17, "Voronoi_volume_A3": 18.1, "Bader_charge_e": -0.07}, "top_over_the_lowest_form_eV": {"r²SCAN": 2.58}}, {"hop": 5, "between_forms": ["D", "B"], "atoms_that_move_A": [["Mo", 2.51], ["Sn", 1.49]], "Sn_at_the_top": {"height_A": 1.16, "neighbours_A": {"Mo": [2.7, 2.71, 2.76, 2.78, 2.79, 2.8, 2.92, 2.97, 3.08, 3.27]}, "next_atom_beyond_those_A": 3.5, "Voronoi_volume_A3": 18.3, "Bader_charge_e": -0.32}, "top_over_its_two_ends_eV": {"r²SCAN": [1.18, 1.8]}, "top_over_the_lowest_form_eV": {"r²SCAN": 2.62}}], "lowest_route_along_[1-10]": {"hops_in_a_repeat": 8, "repeat_A": {"[1-10]": 4.46, "[22-1]": 0.0}, "highest_hop": 2, "migration_barrier_eV": {"r²SCAN": 2.29, "PBEsol": 2.19, "RPBE": 2.17}}, "lowest_route_along_[22-1]": {"hops_in_a_repeat": 22, "repeat_A": {"[1-10]": 2.23, "[22-1]": 4.73}, "highest_hop": 5, "migration_barrier_eV": {"r²SCAN": 2.62, "PBEsol": 2.57, "RPBE": 2.49}}}, {"defect": "Sn as an interstitial, or on a site beside an interstitial Mo atom", "searched": {"PET-MAD": {"starts": 198, "forms": 150, "paths": 1610}, "r²SCAN": {"forms": 27, "paths": 20, "further_tops_looked_at": 46}}, "forms": [{"form": "A", "Sn": {"height_A": 0.1, "neighbours_A": {"Mo": [2.85, 3.06, 3.11, 3.11, 3.12, 3.14, 3.14, 3.15, 3.15, 3.21, 3.23, 3.27, 3.28, 3.37, 3.37, 3.38, 3.38, 3.74, 3.76]}, "next_atom_beyond_those_A": 4.72, "Voronoi_volume_A3": 20.5, "from_the_nearest_Mo_site_A": 0.21, "Bader_charge_e": 0.07}, "Mo_atom_farthest_off_a_site": {"height_A": 0.07, "neighbours_A": {"Mo": [2.37, 2.57, 2.57, 2.59, 2.72, 2.75, 2.77]}, "next_atom_beyond_those_A": 3.26, "Voronoi_volume_A3": 16.0, "from_the_nearest_Mo_site_A": 1.22}, "Sn_to_that_A": 3.27, "host_atoms_well_off_their_sites": 2, "over_the_lowest_form_eV": {"r²SCAN": 0.0}}, {"form": "B", "Sn": {"height_A": 0.08, "neighbours_A": {"Mo": [2.85, 3.08, 3.09, 3.11, 3.11, 3.14, 3.14, 3.15, 3.15, 3.2, 3.25, 3.27, 3.28, 3.35, 3.35, 3.4, 3.4, 3.74, 3.76]}, "next_atom_beyond_those_A": 4.72, "Voronoi_volume_A3": 20.5, "from_the_nearest_Mo_site_A": 0.22, "Bader_charge_e": 0.07}, "Mo_atom_farthest_off_a_site": {"height_A": 0.13, "neighbours_A": {"Mo": [2.37, 2.55, 2.57, 2.61, 2.74, 2.74, 2.77]}, "next_atom_beyond_those_A": 3.27, "Voronoi_volume_A3": 16.0, "from_the_nearest_Mo_site_A": 1.2}, "Sn_to_that_A": 3.27, "host_atoms_well_off_their_sites": 2, "over_the_lowest_form_eV": {"r²SCAN": 0.03}}, {"form": "C", "Sn": {"height_A": 0.09, "neighbours_A": {"Mo": [2.85, 3.07, 3.09, 3.1, 3.11, 3.14, 3.15, 3.15, 3.15, 3.21, 3.24, 3.27, 3.28, 3.35, 3.38, 3.38, 3.4, 3.75, 3.75]}, "next_atom_beyond_those_A": 4.72, "Voronoi_volume_A3": 20.5, "from_the_nearest_Mo_site_A": 0.22, "Bader_charge_e": 0.07}, "Mo_atom_farthest_off_a_site": {"height_A": 0.07, "neighbours_A": {"Mo": [2.37, 2.57, 2.57, 2.59, 2.72, 2.75, 2.77]}, "next_atom_beyond_those_A": 3.26, "Voronoi_volume_A3": 16.0, "from_the_nearest_Mo_site_A": 1.21}, "Sn_to_that_A": 3.28, "host_atoms_well_off_their_sites": 2, "over_the_lowest_form_eV": {"r²SCAN": 0.05}}, {"form": "D", "Sn": {"height_A": 0.12, "neighbours_A": {"Mo": [2.66, 2.84, 2.84, 3.14, 3.15, 3.15, 3.16, 3.17, 3.17, 3.17, 3.18, 3.27, 3.27, 3.27, 3.27]}, "next_atom_beyond_those_A": 3.77, "Voronoi_volume_A3": 19.7, "from_the_nearest_Mo_site_A": 0.2, "Bader_charge_e": -0.06}, "Mo_atom_farthest_off_a_site": {"height_A": 0.06, "neighbours_A": {"Mo": [2.37, 2.39, 2.48, 2.51, 2.69, 2.75, 2.77, 2.9, 2.92]}, "next_atom_beyond_those_A": 3.63, "Voronoi_volume_A3": 14.5, "from_the_nearest_Mo_site_A": 1.86}, "Sn_to_that_A": 4.11, "host_atoms_well_off_their_sites": 1, "over_the_lowest_form_eV": {"r²SCAN": 0.51}}, {"form": "E", "Sn": {"height_A": 0.38, "neighbours_A": {"Mo": [2.54, 2.61, 2.68, 2.78, 2.86, 2.94, 2.94, 2.94, 2.94, 3.19, 3.2]}, "next_atom_beyond_those_A": 3.83, "Voronoi_volume_A3": 17.1, "from_the_nearest_Mo_site_A": 1.52, "Bader_charge_e": -0.42}, "host_atoms_well_off_their_sites": 1, "over_the_lowest_form_eV": {"r²SCAN": 0.74}}, {"form": "F", "Sn": {"height_A": 0.97, "neighbours_A": {"Mo": [2.46, 2.56, 2.68, 2.68, 2.77, 2.79, 2.8, 3.04, 3.04]}, "next_atom_beyond_those_A": 3.27, "Voronoi_volume_A3": 16.6, "from_the_nearest_Mo_site_A": 1.28, "Bader_charge_e": -0.27}, "host_atoms_well_off_their_sites": 1, "over_the_lowest_form_eV": {"r²SCAN": 1.88}}], "lowest_form_over_the_lowest_state_of_Sn_here_eV": {"r²SCAN": 1.69, "PBEsol": 1.58, "RPBE": 1.48}, "main_hops": [{"hop": 1, "between_forms": ["E", "B"], "atoms_that_move_A": [["Mo", 2.74], ["Sn", 2.39], ["Mo", 1.74], ["Mo", 1.2], ["Mo", 0.91]], "Sn_at_the_top": {"height_A": 0.11, "neighbours_A": {"Mo": [2.55, 2.6, 2.65, 2.66, 2.68, 2.68, 2.79, 3.06]}, "next_atom_beyond_those_A": 3.22, "Voronoi_volume_A3": 16.6, "Bader_charge_e": -0.41}, "top_over_its_two_ends_eV": {"r²SCAN": [0.38, 1.09]}, "top_over_the_lowest_form_eV": {"r²SCAN": 1.12}}, {"hop": 2, "between_forms": ["one that isn't listed", "F"], "atoms_that_move_A": [["Mo", 1.73], ["Sn", 1.71], ["Mo", 0.87]], "Sn_at_the_top": {"height_A": 1.04, "neighbours_A": {"Mo": [2.45, 2.63, 2.65, 2.65, 2.7, 2.7, 2.94, 2.94]}, "next_atom_beyond_those_A": 3.2, "Voronoi_volume_A3": 16.3, "Bader_charge_e": -0.27}, "top_over_the_lowest_form_eV": {"r²SCAN": 1.93}}, {"hop": 3, "between_forms": ["F", "D"], "atoms_that_move_A": [["Mo", 2.05], ["Mo", 1.85], ["Sn", 1.09]], "Sn_at_the_top": {"height_A": 0.86, "neighbours_A": {"Mo": [2.49, 2.57, 2.72, 2.73, 2.74, 2.82, 2.91, 3.0, 3.0]}, "next_atom_beyond_those_A": 3.35, "Voronoi_volume_A3": 17.1, "Bader_charge_e": -0.25}, "top_over_its_two_ends_eV": {"r²SCAN": [0.12, 1.48]}, "top_over_the_lowest_form_eV": {"r²SCAN": 1.99}}], "lowest_route_along_[1-10]": {"hops_in_a_repeat": 10, "repeat_A": {"[1-10]": 4.46, "[22-1]": 0.0}, "highest_hop": 1, "migration_barrier_eV": {"r²SCAN": 1.12, "PBEsol": 1.16, "RPBE": 1.15}}, "lowest_route_along_[22-1]": {"hops_in_a_repeat": 16, "repeat_A": {"[1-10]": 2.23, "[22-1]": 4.73}, "highest_hop": 3, "migration_barrier_eV": {"r²SCAN": 1.99, "PBEsol": 2.14, "RPBE": 2.07}}}], "result": {"in the perfect crystal": {"carried_in_r²SCAN_by": "Sn in place of Mo, with one Mo vacancy", "activation_energy_eV": {"r²SCAN": 4.16, "PBEsol": 3.99, "RPBE": 3.71}}, "along [1-10]": {"carried_in_r²SCAN_by": "Sn as an interstitial, or on a site beside an interstitial Mo atom", "activation_energy_eV": {"r²SCAN": 2.81, "PBEsol": 2.74, "RPBE": 2.63}}, "along [22-1]": {"carried_in_r²SCAN_by": "Sn as an interstitial, or on a site beside an interstitial Mo atom", "activation_energy_eV": {"r²SCAN": 3.69, "PBEsol": 3.72, "RPBE": 3.56}}, "segregation_energy_eV_negative_if_bound": {"r²SCAN": -1.23, "PBEsol": -1.23, "RPBE": -1.23}, "easiest_top_over_the_lowest_state_in_the_perfect_crystal_eV": {"r²SCAN": 1.58, "PBEsol": 1.51, "RPBE": 1.4}, "easiest_direction_less_the_perfect_crystal_eV": {"r²SCAN": -1.35, "PBEsol": -1.25, "RPBE": -1.08}, "agreement": "The methods agree on the sign. In r²SCAN, PBEsol and RPBE the activation energy is lower along the boundary. They span 0.27 eV, or 20% of the largest.", "with_the_segregation_energy_counted": {"about": "That difference plus the segregation energy is the change in the activation energy of the flux of Sn, while it's dilute and in equilibrium with the perfect crystal. A strongly bound one soon fills its sites, and then gains less.", "easiest_direction_less_the_perfect_crystal_eV": {"r²SCAN": -2.58, "PBEsol": -2.48, "RPBE": -2.31}, "agreement": "The methods agree on the sign. In r²SCAN, PBEsol and RPBE that flux has a lower activation energy along the boundary. They span 0.27 eV, or 10% of the largest."}, "log10_rates": {"about": "The common logarithm of (kT/h) exp(−E/kT), per second, with that activation energy as E. The prefactor is assumed, and entropies and correlation are left out, so it may be off by a few powers of ten.", "at_100_C": {"easiest direction": {"r²SCAN": -25.1, "PBEsol": -24.1, "RPBE": -22.6, "spread": 2.5}, "perfect crystal": {"r²SCAN": -43.3, "PBEsol": -41.0, "RPBE": -37.2, "spread": 6.1}}, "at_400_C": {"easiest direction": {"r²SCAN": -7.9, "PBEsol": -7.4, "RPBE": -6.5, "spread": 1.4}, "perfect crystal": {"r²SCAN": -18.0, "PBEsol": -16.7, "RPBE": -14.6, "spread": 3.4}}}}, "structures": {"of": "Sn as an interstitial, or on a site beside an interstitial Mo atom, at the boundary, relaxed in r²SCAN", "cell_A": [[8.9117, 0.0, 0.0], [0.0, 9.4523, 0.0], [0.0, 0.0, 27.2938]], "boundary_at_z_A": 13.65, "symbols": "Mo Mo Mo Mo Mo Mo Mo Mo Mo Mo Mo Mo Mo Mo Mo Mo Mo Mo Mo Mo Mo Mo Mo Mo Mo Mo Mo Mo Mo Mo Mo Mo Mo Mo Mo Mo Mo Mo Mo Mo Mo Mo Mo Mo Mo Mo Mo Mo Mo Mo Mo Mo Mo Mo Mo Mo Mo Mo Mo Mo Mo Mo Mo Mo Mo Mo Mo Mo Mo Mo Mo Mo Mo Mo Mo Mo Mo Mo Mo Mo Mo Mo Mo Mo Mo Mo Mo Mo Mo Mo Mo Mo Mo Mo Mo Mo Mo Mo Mo Mo Mo Mo Mo Mo Mo Mo Mo Mo Mo Mo Mo Mo Mo Mo Mo Mo Mo Mo Mo Mo Mo Mo Mo Mo Mo Mo Mo Mo Mo Mo Mo Mo Mo Mo Mo Mo Mo Mo Mo Mo Mo Mo Mo Mo Sn", "lowest_form_A": [[1.11, 3.7, 0.08], [1.11, 1.07, 0.3], [-1.11, 3.19, 1.47], [3.34, 0.53, 25.36], [-1.11, 3.08, 26.03], [5.57, 3.7, 0.08], [5.57, 1.07, 0.3], [3.34, 3.19, 1.47], [7.8, 0.53, 25.36], [3.34, 3.08, 26.03], [3.34, 8.43, 0.08], [3.34, 5.8, 0.3], [1.11, 7.92, 1.47], [5.57, 5.26, 25.36], [1.11, 7.8, 26.03], [7.8, 8.43, 0.08], [7.8, 5.8, 0.3], [5.57, 7.92, 1.47], [10.03, 5.26, 25.36], [5.57, 7.8, 26.03], [3.34, 0.62, 2.07], [1.12, 2.65, 2.84], [1.12, 0.06, 3.53], [3.34, 2.12, 4.32], [1.11, 4.24, 5.01], [1.12, 1.61, 5.77], [-1.12, 3.72, 6.49], [3.35, 1.07, 7.27], [1.11, 3.18, 7.95], [1.11, 0.55, 8.72], [-1.12, 2.65, 9.43], [3.36, -0.0, 10.2], [1.12, 2.12, 10.9], [-1.03, 4.22, 11.51], [3.29, 1.48, 12.31], [1.12, 0.77, 13.71], [3.29, 1.48, 15.19], [-1.04, 4.16, 15.97], [1.11, 2.06, 16.57], [1.11, 4.68, 17.33], [-1.12, 2.58, 18.07], [1.11, 0.47, 18.76], [1.11, 3.09, 19.53], [3.35, 0.99, 20.22], [-1.12, 3.63, 21.02], [1.11, 1.52, 21.71], [1.11, 4.14, 22.46], [3.34, 2.02, 23.17], [-1.11, 4.68, 23.96], [1.11, 2.56, 24.67], [7.8, 0.62, 2.07], [5.57, 2.65, 2.84], [5.57, 0.05, 3.54], [7.8, 2.12, 4.32], [5.57, 4.24, 5.02], [5.57, 1.61, 5.78], [3.34, 3.72, 6.49], [7.79, 1.07, 7.27], [5.57, 3.18, 7.98], [5.57, 0.56, 8.75], [3.35, 2.65, 9.43], [7.78, -0.0, 10.2], [5.57, 2.14, 11.0], [3.26, 4.22, 11.51], [7.86, 1.48, 12.31], [5.57, 1.03, 13.73], [6.76, 3.53, 13.72], [7.85, 1.48, 15.19], [3.26, 4.16, 15.96], [5.57, 2.09, 16.48], [5.57, 4.66, 17.27], [3.35, 2.57, 18.07], [5.57, 0.47, 18.73], [5.57, 3.1, 19.5], [7.79, 0.99, 20.22], [3.34, 3.63, 21.02], [5.57, 1.52, 21.71], [5.57, 4.14, 22.46], [7.8, 2.02, 23.17], [3.34, 4.68, 23.96], [5.57, 2.56, 24.66], [5.57, 5.35, 2.07], [3.34, 7.38, 2.84], [3.34, 4.78, 3.54], [5.57, 6.84, 4.32], [3.34, 8.97, 5.02], [3.35, 6.34, 5.77], [1.11, 8.44, 6.48], [5.57, 5.8, 7.28], [3.35, 7.91, 7.98], [3.35, 5.29, 8.7], [1.12, 7.41, 9.42], [5.57, 4.74, 10.24], [3.35, 6.88, 10.93], [1.12, 8.86, 11.61], [5.57, 6.32, 12.37], [3.28, 5.85, 13.74], [3.37, 8.38, 14.02], [5.57, 6.22, 15.13], [1.11, 8.8, 15.85], [3.35, 6.79, 16.58], [3.36, 9.38, 17.26], [1.11, 7.33, 18.07], [3.34, 5.21, 18.8], [3.34, 7.83, 19.51], [5.57, 5.72, 20.22], [1.12, 8.36, 21.01], [3.35, 6.25, 21.72], [3.34, 8.87, 22.46], [5.57, 6.75, 23.17], [1.12, 9.41, 23.96], [3.34, 7.28, 24.67], [10.03, 5.35, 2.07], [7.8, 7.38, 2.84], [7.8, 4.78, 3.54], [10.03, 6.85, 4.32], [7.8, 8.97, 5.02], [7.8, 6.34, 5.77], [5.57, 8.44, 6.49], [10.03, 5.8, 7.25], [7.79, 7.91, 7.98], [7.79, 5.29, 8.7], [5.57, 7.39, 9.46], [10.03, 4.76, 10.16], [7.79, 6.88, 10.93], [5.57, 8.9, 11.71], [10.03, 6.39, 12.31], [7.86, 5.85, 13.74], [7.77, 8.38, 14.02], [10.02, 6.32, 15.18], [5.57, 8.83, 15.75], [7.78, 6.8, 16.58], [7.78, 9.38, 17.26], [5.57, 7.31, 18.03], [7.8, 5.21, 18.8], [7.79, 7.83, 19.51], [10.03, 5.72, 20.24], [5.57, 8.36, 21.0], [7.8, 6.25, 21.72], [7.8, 8.87, 22.46], [10.03, 6.75, 23.18], [5.57, 9.41, 23.95], [7.8, 7.28, 24.67], [4.39, 3.53, 13.72], [1.11, 3.62, 13.74]], "top_of_the_easiest_route_A": [[1.11, 3.7, 0.08], [1.11, 1.07, 0.3], [-1.11, 3.19, 1.47], [3.34, 0.53, 25.36], [-1.11, 3.08, 26.03], [5.57, 3.7, 0.08], [5.57, 1.07, 0.3], [3.34, 3.19, 1.47], [7.8, 0.53, 25.36], [3.34, 3.08, 26.03], [3.34, 8.43, 0.08], [3.34, 5.8, 0.3], [1.11, 7.92, 1.47], [5.57, 5.26, 25.36], [1.11, 7.8, 26.03], [7.8, 8.43, 0.08], [7.8, 5.8, 0.3], [5.57, 7.92, 1.47], [10.03, 5.26, 25.36], [5.57, 7.8, 26.03], [3.34, 0.63, 2.07], [1.11, 2.66, 2.84], [1.11, 0.06, 3.53], [3.34, 2.13, 4.32], [1.11, 4.25, 5.02], [1.11, 1.62, 5.78], [-1.12, 3.73, 6.49], [3.33, 1.1, 7.27], [1.11, 3.2, 7.98], [1.13, 0.58, 8.74], [-1.12, 2.64, 9.44], [3.33, 0.03, 10.21], [1.11, 2.15, 10.99], [-1.22, 4.36, 11.36], [3.38, 1.59, 12.34], [1.18, 1.03, 13.77], [2.04, 3.68, 13.8], [3.38, 1.49, 15.17], [-1.15, 4.14, 15.97], [1.13, 2.05, 16.55], [1.13, 4.64, 17.28], [-1.11, 2.55, 18.08], [1.12, 0.45, 18.74], [1.12, 3.08, 19.52], [3.34, 0.97, 20.23], [-1.11, 3.62, 21.02], [1.12, 1.5, 21.71], [1.12, 4.13, 22.46], [3.34, 2.01, 23.18], [-1.11, 4.68, 23.96], [1.12, 2.55, 24.66], [7.8, 0.63, 2.07], [5.57, 2.66, 2.84], [5.57, 0.06, 3.53], [7.8, 2.13, 4.31], [5.57, 4.25, 5.01], [5.56, 1.62, 5.77], [3.33, 3.73, 6.5], [7.8, 1.1, 7.23], [5.56, 3.2, 7.96], [5.54, 0.57, 8.72], [3.34, 2.68, 9.46], [7.8, -0.01, 10.04], [5.58, 2.13, 10.93], [3.41, 4.22, 11.62], [7.74, 0.92, 12.29], [5.55, 1.04, 13.75], [5.35, 3.64, 13.97], [7.74, 1.35, 15.27], [3.42, 4.13, 15.9], [5.56, 2.03, 16.6], [5.58, 4.65, 17.29], [3.35, 2.56, 18.07], [5.57, 0.44, 18.76], [5.58, 3.08, 19.53], [7.8, 0.97, 20.23], [3.34, 3.61, 21.02], [5.57, 1.5, 21.72], [5.57, 4.13, 22.46], [7.8, 2.01, 23.18], [3.34, 4.68, 23.96], [5.57, 2.55, 24.67], [5.57, 5.35, 2.07], [3.34, 7.38, 2.84], [3.34, 4.78, 3.54], [5.56, 6.85, 4.31], [3.34, 8.98, 5.02], [3.34, 6.35, 5.77], [1.12, 8.46, 6.48], [5.56, 5.82, 7.25], [3.33, 7.93, 7.98], [3.32, 5.3, 8.72], [1.11, 7.42, 9.45], [5.53, 4.79, 10.18], [3.34, 6.89, 10.95], [1.18, 8.9, 11.71], [5.59, 6.39, 12.35], [3.39, 5.85, 13.74], [3.35, 8.42, 13.99], [5.6, 6.28, 15.15], [1.13, 8.8, 15.77], [3.35, 6.77, 16.56], [3.35, 9.36, 17.28], [1.12, 7.29, 18.05], [3.34, 5.18, 18.79], [3.34, 7.81, 19.51], [5.57, 5.7, 20.23], [1.12, 8.34, 21.01], [3.34, 6.24, 21.72], [3.34, 8.86, 22.46], [5.57, 6.74, 23.18], [1.12, 9.4, 23.96], [3.34, 7.28, 24.67], [10.02, 5.35, 2.07], [7.8, 7.38, 2.83], [7.8, 4.79, 3.54], [10.02, 6.85, 4.32], [7.8, 8.98, 5.01], [7.79, 6.35, 5.75], [5.56, 8.46, 6.48], [10.03, 5.82, 7.27], [7.8, 7.92, 7.95], [7.8, 5.33, 8.66], [5.56, 7.42, 9.44], [10.03, 4.78, 10.22], [7.8, 6.97, 10.97], [5.49, 8.89, 11.66], [10.04, 6.38, 12.37], [7.78, 5.77, 13.75], [7.8, 8.31, 14.16], [10.04, 6.24, 15.16], [5.56, 8.8, 15.8], [7.81, 6.77, 16.58], [7.8, 9.33, 17.32], [5.58, 7.29, 18.06], [7.81, 5.19, 18.8], [7.81, 7.81, 19.53], [10.04, 5.7, 20.22], [5.57, 8.34, 21.01], [7.8, 6.24, 21.73], [7.8, 8.86, 22.46], [10.03, 6.74, 23.17], [5.57, 9.4, 23.96], [7.8, 7.28, 24.67], [-0.57, 3.18, 13.53]]}, "notes_on_the_results": {"doubts": ["For Sn as an interstitial, or on a site beside an interstitial Mo atom, at the boundary: its highest hop along [1-10] moves 5 atoms at once, by 9.0 Å in all, in a cell only 8.9 Å wide, so its barrier may depend on that width."]}, "run_times": ["search for forms and paths on the learned potential PET-MAD, 38 runs (127 to 145 atoms): 2 to 3,852 s each on 8 vCPUs (AMD EPYC, Intel Xeon).", "search for forms and paths on the learned potential PET-MAD, 2 runs (143 to 145 atoms): 2,701 to 3,604 s each on 16 vCPUs (AMD EPYC, Intel Xeon).", "force constants on the learned potential PET-MAD, from which DFT's optimiser starts, 34 runs (143 to 145 atoms): 28 to 173 s each on 8 vCPUs (AMD EPYC, Intel Xeon).", "r²SCAN relaxations of forms, paths and saddles in the DFT code, 40 runs (143 to 145 atoms): 14 to 280 s each on one H100.", "r²SCAN single point, with a search for lower electronic states, in the DFT code, 25 runs (127 to 145 atoms): 33 to 58 s each on one H100.", "PBEsol stresses of the perfect crystal, for its lattice, in the DFT code (1 atoms): 5 s on 16 vCPUs (AMD EPYC).", "PBEsol single point, with a search for lower electronic states, in the DFT code, 12 runs (127 to 145 atoms): 21 to 27 s each on one H100.", "RPBE stresses of the perfect crystal, for its lattice, in the DFT code (1 atoms): 4 s on 16 vCPUs (AMD EPYC).", "RPBE single point, with a search for lower electronic states, in the DFT code, 12 runs (127 to 145 atoms): 15 to 32 s each on one H100.", "r²SCAN single point, with a search for lower electronic states, in the DFT code (144 atoms): 53 s on one H200.", "PBEsol single point, with a search for lower electronic states, in the DFT code (144 atoms): 33 s on one H200.", "RPBE single point, with a search for lower electronic states, in the DFT code (144 atoms): 27 s on one H200.", "r²SCAN relaxations of forms, paths and saddles in the DFT code, 5 runs (127 to 128 atoms): 363 to 1,243 s each on 8 vCPUs (AMD EPYC 9755).", "r²SCAN single point, with a search for lower electronic states, in the DFT code (128 atoms): 265 s on 16 vCPUs (AMD EPYC).", "PBEsol single point, with a search for lower electronic states, in the DFT code (128 atoms): 143 s on 16 vCPUs (AMD EPYC).", "RPBE single point, with a search for lower electronic states, in the DFT code (128 atoms): 108 s on 16 vCPUs (AMD EPYC)."]}